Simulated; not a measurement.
{"title": "NH₃ forming from NH₂ and a neighbouring NH, on bare β-Mo₂N(001) (after 3 HCl)", "sort": "an anion's removal by a neighbour's proton", "process": "chemical etching, by neutral molecules or atoms in a vacuum, with no ions, light or solvent", "equation": "*NH₂ + *NH → *N + NH₃(g)", "notation": "A star marks an atom that is bound to the rest of the solid, a dot a dangling bond, and (g) one molecule or atom in the gas.", "surface": "bare β-Mo₂N(001). The surface had already been through *Mo + *N + HCl(g) → *Mo–Cl + *N–H. Then came *Mo + *NH + HCl(g) → *Mo–Cl + *NH–H. Then came *Mo + *N + HCl(g) → *Mo–Cl + *N–H. Each earlier step gave the lowest such product that a search found, whatever its barrier. Their halogens were then tried in other places nearby, which gave no form over 0.1 eV lower.", "series": [{"series": "An anion takes a neighbour's proton and leaves (the earlier steps: 3 × HCl)", "what_changes": "the surface and its site", "here": "bare β-Mo₂N(001); NH₂"}], "method": {"slab": "The slab was cut from the bulk crystal, with 4 atomic layers. The lowest 2 are held at the bulk's places. The best arrangements from annealing with the learned potential PET-MAD-S were at most 0.01 eV lower in DFT. For this record DFT relaxed all but the 48 held atoms of the slab's 102 (Mo₆₄N₃₂H₃Cl₃), in a periodic cell of 12.01 by 12.01 Å at 90° (1.44 nm²) that is 22.5 Å high.", "dft": "Plane-wave PAW DFT, with a cutoff of 510 eV (around which the plane waves fade out), a 3×3 mesh of k-points centred on Γ, Gaussian smearing of 0.2 eV and a dipole correction. Each gas is one molecule in a box, at the same cutoff. Structures were converged on r²SCAN+rVV10's own forces, to 0.03 eV/Å unless a doubt says otherwise, by our optimiser, in which a learned potential only chooses the next point. Each energy is then a single point with a search for lower electronic states, magnetic ones included. The values in rev-vdW-DF2 and RPBE are such single points on r²SCAN+rVV10's structures, and not those methods' own minima or saddles. RPBE has no dispersion term, so can put a state that dispersion binds, as it does a large adsorbed molecule, far too high.", "search": "Paths were searched with the potential PET-MAD (PET-MAD-S 1.6, learned from r²SCAN without spin), with D3(BJ) added. From 1 choice of reacting atoms it relaxed 96 poses with the bonds half made, tried to climb from 2 of them to saddles, and drove the bonds from 10 other starts, and found 12 paths, repeats included. 2 of the lowest paths were then tried in DFT. The record gives the lowest, preferring those without side reactions. Each saddle has a negative curvature in DFT, and was followed down on both sides. A lower path, or another reaction altogether, may exist. Beside those counts, a second search from 22 new starts, with another learned potential, offered DFT one further path.", "zero_point_terms": "They are harmonic, from the vibrations of 18 atoms at and around the reacting bonds, with all the others held."}, "known_errors": ["This sort of step hasn't been checked against measurements. Where 17 saddles from the same search were set against experiments, mostly for small molecules on silicon and metals, r²SCAN+rVV10's energy from the gas was off by 0.38 eV on average (70% of their mean size), and too low in 16. In a related check of 14 measured bonds of H, O, Cl and I atoms to metals, r²SCAN+rVV10 overbound by a mean 12% (28% in the four with a halogen), where RPBE erred by 5%.", "In a random 44 steps with a whole barrier, a harder search from another seed moved that by a mean 0.04 eV (3%), and lowered no highest saddle by over 0.05 eV, but in two it found only a barrier 0.3 or 0.5 eV (5 or 48%) higher. Of eight with a partial or stray path, it lowered one by 1.05 eV (75% of those barriers' mean). Of 11 with no barrier, it gave a saddle in one. ", "Energies are electronic ones, extrapolated to no smearing, with no zero-point, thermal or entropy terms and no spin–orbit coupling. They hold for this slab and coverage, and the slab's size wasn't varied for this case.", "A surface that earlier steps prepared may not be in its lowest form. "], "doubts": ["Some of these results are doubtful; see the notes after them."], "reacting_bonds": {"mechanism_searched": "A proton moves from NH to NH₂, which leaves as NH₃.", "site_and_mechanism": "directly", "bonds_to_form": ["N81–H102"], "bonds_to_break": ["N88–H102"], "bonds_free_to_break_or_stay": ["N81–Mo77", "N81–Mo93"]}, "outcome": "One saddle was found on the path.", "values": [{"quantity": "barrier", "definition": "The energy of the saddle less that of the surface before the step.", "eV": {"r²SCAN+rVV10": 1.83, "rev-vdW-DF2": 1.76, "RPBE": 1.62}, "agreement": "The slab's 2 methods with dispersion span 0.07 eV, or 4% of r²SCAN+rVV10's value.", "zero_point_term_to_add_eV": {"r²SCAN+rVV10": -0.15}}, {"quantity": "reverse barrier", "definition": "The energy of the saddle less that of the path's end.", "eV": {"r²SCAN+rVV10": 1.69, "rev-vdW-DF2": 1.62, "RPBE": 1.56}, "agreement": "The slab's 2 methods with dispersion span 0.07 eV, or 4% of r²SCAN+rVV10's value.", "zero_point_term_to_add_eV": {"r²SCAN+rVV10": -0.2}}, {"quantity": "reaction energy", "definition": "The energy of the products apart less that of the surface before the step. It's negative where the step releases energy. The surface after was relaxed from this path's end, and may not be in its lowest form.", "eV": {"r²SCAN+rVV10": 1.73, "rev-vdW-DF2": 1.58, "RPBE": 1.02}, "agreement": "The slab's 2 methods with dispersion agree on the sign, and span 0.15 eV, or 9% of r²SCAN+rVV10's value. RPBE, without dispersion, has the same sign as r²SCAN+rVV10.", "zero_point_term_to_add_eV": {"r²SCAN+rVV10": -0.08}}, {"quantity": "reaction energy to the lowest product found", "definition": "The same equation's energy, to the lowest product found, which another step's search on this surface had reached, and DFT relaxed again here. No path to that product was calculated. This case's series take this value. Its route or site: directly. In it Mo77 is bonded to N86, Cl101, Mo69, Mo56, Mo70 and Mo94; N88 is bonded to Mo92, Mo93, Mo76, Mo79 and Mo55; Mo93 is bonded to N64, N88, Cl101 and Mo80. The lowest product also has Mo77–Cl101 formed, and Mo79–Cl101 and Mo96–Cl101 parted, which its energy includes.", "eV": {"r²SCAN+rVV10": 1.45, "rev-vdW-DF2": 1.3, "RPBE": 0.67}, "agreement": "The slab's 2 methods with dispersion agree on the sign, and span 0.15 eV, or 10% of r²SCAN+rVV10's value. RPBE, without dispersion, has the same sign as r²SCAN+rVV10."}, {"quantity": "reaction energy before anything leaves", "definition": "The energy of the path's end less that of the surface before the step.", "eV": {"r²SCAN+rVV10": 0.14, "rev-vdW-DF2": 0.13, "RPBE": 0.06}, "agreement": "The slab's 2 methods with dispersion agree on the sign, and span 0.01 eV, or 7% of r²SCAN+rVV10's value. RPBE, without dispersion, has the same sign as r²SCAN+rVV10.", "zero_point_term_to_add_eV": {"r²SCAN+rVV10": 0.05}}, {"quantity": "desorption energy of what leaves", "definition": "The energy of the products apart less that of the path's end. It includes the surface's relaxation afterwards, and no barrier to it was searched for. In r²SCAN+rVV10 its surface after the step lies 0.28 eV above the lowest product found, so a better way to the gas may need up to that much less.", "eV": {"r²SCAN+rVV10": 1.59, "rev-vdW-DF2": 1.45, "RPBE": 0.96}, "agreement": "The slab's 2 methods with dispersion agree on the sign, and span 0.14 eV, or 9% of r²SCAN+rVV10's value. RPBE, without dispersion, has the same sign as r²SCAN+rVV10.", "zero_point_term_to_add_eV": {"r²SCAN+rVV10": -0.12}}], "rate_constants": {"about": "log₁₀ of rates in s⁻¹ over one saddle at one site, by harmonic transition-state theory. Each takes its method's energies, and r²SCAN+rVV10's quantum vibrations of the atoms that the zero-point terms cover, with those under 50 cm⁻¹ raised to that. The spread is that of the methods with dispersion. It isn't the whole error, since tunnelling, other paths, anharmonic motion and the other atoms' entropy are left out. None is given where a barrier is too low for the theory, or from a molecule that the method binds by under 3kT. They haven't been checked against measurements, and aren't rates of growth or etching.", "tables": [{"of": "From the surface before the step over the saddle.", "rates": [{"celsius": 25, "log10_per_second": {"r²SCAN+rVV10": -15.5, "rev-vdW-DF2": -14.3, "RPBE": -11.9}, "spread_in_decades": 1.2}, {"celsius": 250, "log10_per_second": {"r²SCAN+rVV10": -3.0, "rev-vdW-DF2": -2.3, "RPBE": -1.0}, "spread_in_decades": 0.7}, {"celsius": 600, "log10_per_second": {"r²SCAN+rVV10": 3.6, "rev-vdW-DF2": 4.1, "RPBE": 4.9}, "spread_in_decades": 0.5}]}, {"of": "Backwards from the path's end over the saddle.", "rates": [{"celsius": 25, "log10_per_second": {"r²SCAN+rVV10": -12.4, "rev-vdW-DF2": -11.3, "RPBE": -10.2}, "spread_in_decades": 1.1}, {"celsius": 250, "log10_per_second": {"r²SCAN+rVV10": -1.4, "rev-vdW-DF2": -0.7, "RPBE": -0.1}, "spread_in_decades": 0.7}, {"celsius": 600, "log10_per_second": {"r²SCAN+rVV10": 4.6, "rev-vdW-DF2": 5.0, "RPBE": 5.3}, "spread_in_decades": 0.4}]}]}, "notes": ["In rev-vdW-DF2 the atoms' moments differ much from r²SCAN+rVV10's in the surface before the step, the saddle, the path's end and the surface after the step.", "In RPBE the atoms' moments differ much from r²SCAN+rVV10's in the surface before the step, the saddle, the path's end and the surface after the step."], "states": {"about": "All of these are r²SCAN+rVV10's, unless a key names another method. An atom's number is its place in the cell, and a bonded neighbour is any atom within about 1.3 times the sum of the covalent radii, which at a saddle can be a mere contact. Energies count from the surface before the step, with any arriving gas far away. An imaginary wavenumber is from DFT's curvature along a direction that the optimiser's model gave, so its size is a lower limit. Stiff vibrations are the harmonic ones above 1300 cm⁻¹, of the atoms around the reacting bonds alone. Atoms' moments are Hirshfeld's. Where a molecule has no bound empty level, its LUMO is a state of its box. A d band's centre is taken from 10 eV below the Fermi level to 5 eV above. The dipole is the whole cell's, and is positive where its positive end is on top.", "in_order": [{"state": "the surface before the step", "is": "a minimum", "energy_eV": 0.0, "lengths_Å": {"N81–H102": 3.44, "N88–H102": 1.03, "N81–Mo77": 2.16, "N81–Mo93": 2.2}, "stiff_vibrations_per_cm": [1522, 3332, 3410, 3512], "bonded_neighbours_Å": {"Mo77": "N81 2.16, N86 2.32, Mo69 2.56, Mo56 2.58, Mo70 2.83, Mo94 3.16", "N81": "H98 1.02, H100 1.02, Mo77 2.16, Mo93 2.20", "N88": "H102 1.03, Mo92 2.13, Mo93 2.23, Mo76 2.27, Mo79 2.29", "Mo93": "N64 2.02, N81 2.20, N88 2.23, Cl101 2.96, Mo80 3.16", "H102": "N88 1.03"}, "bader_charges_e": {"Mo77": 0.67, "N81": -1.28, "N88": -1.39, "Mo93": 0.96, "H102": 0.35}, "moments_muB": {"cell": -0.26, "Mo77": -0.04, "N81": 0.0, "N88": 0.0, "Mo93": 0.02, "H102": 0.0}, "work_function_eV": 3.92, "d_band_centres_from_the_fermi_level_eV": {"Mo77": -0.44, "Mo93": -0.46}, "cell's_moment_by_method_muB": {"r²SCAN+rVV10": 0.3, "rev-vdW-DF2": 0.0, "RPBE": 0.0}, "dipole_e_Å": 0.17, "angles_deg": {"Mo93–N81–Mo77": 88}}, {"state": "the path's start", "is": "a minimum", "energy_eV": 0.0, "lengths_Å": {"N81–H102": 3.44, "N88–H102": 1.03, "N81–Mo77": 2.16, "N81–Mo93": 2.2}}, {"state": "the saddle", "is": "a saddle", "energy_eV": 1.83, "lengths_Å": {"N81–H102": 1.42, "N88–H102": 1.23, "N81–Mo77": 3.89, "N81–Mo93": 2.14}, "angles_deg": {"N88–H102–N81": 138, "Mo77–N81–H102": 123, "Mo93–N81–H102": 77}, "imaginary_wavenumber_per_cm": 1377, "stiff_vibrations_per_cm": [1338, 1484, 1562, 3475, 3570], "bonded_neighbours_Å": {"Mo77": "N86 2.26, Cl97 2.59, Mo56 2.63, Mo70 2.64, Mo69 2.72, Mo93 3.19", "N81": "H98 1.01, H100 1.01, Mo93 2.14", "N88": "H102 1.23, Mo92 2.01, Mo93 2.24, Mo79 2.27, Mo76 2.31", "Mo93": "N64 2.09, N81 2.14, N88 2.24, Mo77 3.19, Mo80 3.28", "H102": "N88 1.23"}, "bader_charges_e": {"Mo77": 0.46, "N81": -1.25, "N88": -1.42, "Mo93": 0.86, "H102": 0.49}, "moments_muB": {"cell": -0.05, "Mo77": -0.03, "N81": 0.0, "N88": 0.0, "Mo93": 0.01, "H102": 0.0}, "work_function_eV": 4.13, "dipole_e_Å": 0.01, "other_bonds_since_the_reactants": "Mo77–Cl97 formed, and Mo78–Cl97 parted"}, {"state": "the path's end", "is": "a minimum", "energy_eV": 0.14, "lengths_Å": {"N81–H102": 1.02, "N88–H102": 3.33, "N81–Mo77": 3.76, "N81–Mo93": 2.25}, "stiff_vibrations_per_cm": [1619, 1639, 3357, 3487, 3556], "bonded_neighbours_Å": {"Mo77": "N86 2.26, Cl97 2.57, Mo56 2.63, Mo70 2.67, Mo69 2.69, Mo93 3.11", "N81": "H98 1.01, H100 1.02, H102 1.02, Mo93 2.25", "N88": "Mo92 2.05, Mo93 2.10, Mo76 2.19, Mo55 2.20, Mo79 2.26", "Mo93": "N64 2.04, N88 2.10, N81 2.25, Mo77 3.11, Mo80 3.25", "H102": "N81 1.02"}, "bader_charges_e": {"Mo77": 0.42, "N81": -1.17, "N88": -1.47, "Mo93": 0.89, "H102": 0.43}, "moments_muB": {"cell": -0.18, "Mo77": -0.04, "N81": 0.0, "N88": 0.0, "Mo93": -0.01, "H102": 0.0}, "work_function_eV": 3.83, "dipole_e_Å": 0.25, "other_bonds_since_the_reactants": "Mo55–N88 and Mo77–Cl97 formed, and Mo78–Cl97 and Mo93–Cl101 parted"}, {"state": "the surface after the step", "is": "a minimum", "bonded_neighbours_Å": {"Mo77": "N86 2.26, Cl97 2.58, Mo56 2.64, Mo70 2.66, Mo69 2.70, Mo93 3.34", "N88": "Mo92 2.03, Mo93 2.09, Mo76 2.14, Mo55 2.22, Mo79 2.26", "Mo93": "N64 2.01, N88 2.09, Cl101 2.67, Mo80 3.15, Mo77 3.34"}, "bader_charges_e": {"Mo77": 0.45, "N88": -1.46, "Mo93": 0.79}, "moments_muB": {"cell": -0.48, "Mo77": -0.13, "N88": 0.0, "Mo93": -0.14}, "work_function_eV": 4.16, "cell's_moment_by_method_muB": {"r²SCAN+rVV10": 0.5, "rev-vdW-DF2": 0.0, "RPBE": 0.0}, "dipole_e_Å": -0.01, "other_bonds_since_the_reactants": "Mo55–N88 and Mo77–Cl97 formed, and Mo78–Cl97 parted"}, {"state": "the leaving gas", "is": "a molecule of NH₃", "lengths_Å": {"N81–H102": 1.01}, "stiff_vibrations_per_cm": [1669, 1669, 3474, 3591, 3592], "bonded_neighbours_Å": {"N81": "H98 1.01, H102 1.01, H100 1.01", "H102": "N81 1.01"}, "bader_charges_e": {"N81": -1.05, "H102": 0.35}, "homo_lumo_gap_eV": {"r²SCAN+rVV10": 6.23}}]}, "structures": {"about": "Positions in Å of the reacting groups and the atoms that hold them, with the vacuum along +z. The minima and saddles are r²SCAN+rVV10's. The slab is periodic in its plane, so two bonded atoms may be printed a cell apart.", "the path's start": "Mo55 9.01 -3.01 10.12; Mo56 12.01 0.00 10.29; N64 10.52 -1.51 10.12; Mo69 9.00 -0.03 10.30; Mo70 12.05 3.02 10.25; Mo76 7.59 -1.61 11.93; Mo77 10.48 1.33 11.90; Mo79 10.50 -4.40 12.02; Mo80 13.55 -1.42 11.86; N81 10.40 -0.02 13.58; N86 8.92 2.97 12.38; N88 8.94 -3.08 13.03; Mo92 7.60 -4.44 12.09; Mo93 10.40 -1.67 12.12; Mo94 13.60 1.73 12.12; Cl97 12.22 3.39 13.90; H98 9.60 0.07 14.20; H100 11.25 -0.01 14.14; H102 8.96 -3.11 14.06", "the saddle": "Mo55 9.00 -3.00 10.09; Mo56 12.00 -0.02 10.31; N64 10.51 -1.51 10.08; Mo69 8.98 -0.07 10.29; Mo70 12.03 3.02 10.26; Mo76 7.61 -1.61 11.94; Mo77 10.54 1.53 11.85; Mo79 10.56 -4.42 12.05; Mo80 13.54 -1.42 11.85; N81 10.15 -1.48 14.28; N86 8.88 2.98 12.38; N88 8.91 -3.19 13.01; Mo92 7.64 -4.46 12.09; Mo93 10.28 -1.63 12.15; Mo94 13.59 1.69 12.12; Cl97 11.75 2.71 13.80; H98 9.66 -0.69 14.70; H100 11.00 -1.64 14.82; H102 9.33 -2.59 14.00", "the path's end": "Mo55 9.04 -3.01 10.22; Mo56 12.01 -0.01 10.29; N64 10.53 -1.49 10.08; Mo69 8.98 -0.05 10.28; Mo70 12.06 3.04 10.25; Mo76 7.49 -1.50 11.95; Mo77 10.52 1.53 11.83; Mo79 10.64 -4.50 12.00; Mo80 13.53 -1.42 11.83; N81 10.65 -1.29 14.31; N86 8.88 2.98 12.38; N88 8.91 -3.10 12.42; Mo92 7.50 -4.54 12.07; Mo93 10.30 -1.56 12.10; Mo94 13.59 1.69 12.12; Cl97 11.72 2.63 13.81; H98 9.78 -1.19 14.82; H100 11.22 -0.47 14.49; H102 11.15 -2.11 14.67"}, "notes_on_the_results": {"doubts": ["In r²SCAN+rVV10 this slab is slightly lower with weak magnetic moments, which may be an artefact of the functional.", "The program warned of the electronic state or energy of the path's end (unconfirmed state)."]}, "run_times": ["search for the lowest product with the learned potential PET-MAD and D3(BJ), 3 runs (98 to 102 atoms): 257 to 350 s each on 16 vCPUs (AMD EPYC, Intel Xeon).", "r²SCAN+rVV10 relaxation, with the learned potential PET-MAD choosing the steps (96 atoms): 203 s on 16 vCPUs (AMD EPYC).", "r²SCAN+rVV10 single point, with a search for lower electronic states (96 atoms): 5,245 s on 16 vCPUs (Intel Xeon).", "r²SCAN+rVV10 relaxation of a molecule in the DFT code, with the learned potential PET-MAD choosing the steps, 3 runs (2 to 4 atoms): 11 to 43 s each on 8 vCPUs (AMD EPYC, Intel Xeon).", "r²SCAN+rVV10 single point of a molecule in the DFT code, with a search for lower electronic states, 3 runs (2 to 4 atoms): 14 to 21 s each on 8 vCPUs (AMD EPYC, AMD EPYC 9755).", "r²SCAN+rVV10 relaxation, with the learned potential PET-MAD choosing the steps, 13 runs (98 to 102 atoms): 547 to 9,486 s each on 32 vCPUs (AMD EPYC, AMD EPYC 9755, Intel Xeon).", "r²SCAN+rVV10 single point, with a search for lower electronic states, 16 runs (98 to 102 atoms): 1,282 to 8,614 s each on 32 vCPUs (AMD EPYC, AMD EPYC 9755, Intel Xeon).", "relaxations with the learned potential PET-MAD and D3(BJ), 2 runs (102 atoms): 240 to 549 s each on 8 vCPUs (AMD EPYC).", "search for the step's paths with the learned potential PET-MAD and D3(BJ) (102 atoms): 606 s on 16 vCPUs (Intel Xeon).", "starts for a second search with the learned potential PET-MAD and D3(BJ) (102 atoms): 304 s on 8 vCPUs (AMD EPYC).", "searches for saddles and their ends with a learned potential, and not DFT (102 atoms): 34 s on one shared H100.", "single points on a second search's paths with the learned potential PET-MAD and D3(BJ) (102 atoms): 145 s on 4 vCPUs (Intel Xeon).", "r²SCAN+rVV10 search for saddles and their ends in the DFT code, with the learned potential PET-MAD choosing the steps (102 atoms): 4,111 s on 32 vCPUs (AMD EPYC).", "rev-vdW-DF2 single point, with a search for lower electronic states, 2 runs (98 to 102 atoms): 209 to 427 s each on 32 vCPUs (AMD EPYC, AMD EPYC 9755).", "RPBE single point, with a search for lower electronic states, 2 runs (98 to 102 atoms): 404 to 538 s each on 32 vCPUs (AMD EPYC 9755, Intel Xeon).", "rev-vdW-DF2 single point of a molecule in the DFT code, with a search for lower electronic states (4 atoms): 12 s on 8 vCPUs (AMD EPYC).", "RPBE single point of a molecule in the DFT code, with a search for lower electronic states (4 atoms): 9 s on 8 vCPUs (AMD EPYC).", "rev-vdW-DF2 single points on 3 structures in the DFT code, with a search for lower electronic states (102 atoms): 876 s on 32 vCPUs (AMD EPYC).", "RPBE single points on 3 structures in the DFT code, with a search for lower electronic states (102 atoms): 869 s on 32 vCPUs (AMD EPYC).", "r²SCAN+rVV10 force constants by finite differences in the DFT code, 4 runs (98 to 102 atoms): 4,274 to 9,327 s each on 32 vCPUs (AMD EPYC, Intel Xeon).", "r²SCAN+rVV10 force constants by finite differences in the DFT code (4 atoms): 50 s on 8 vCPUs (AMD EPYC)."]}